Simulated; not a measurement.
{"formula": "Rb4Pu3ZrSe8", "space_group": "R-3m", "property": "relaxed structure and formation energy", "method": {"name": "r²SCAN+rVV10", "program": "dft", "known_error": "On compounds of Pa to Cm in our tests, with or without rVV10, it missed over 50 measured formation enthalpies by 0.07 to 0.08 eV per atom and 147 volumes by 2.2% on average."}, "notes": ["A learned potential took the relaxation's first steps, and DFT finished it. No distortion of lower symmetry was looked for, except any that an order of spins or orbitals brings, so the crystal may be unstable against one.", "The values with spin–orbit coupling rest on a further run, with no atom moved and the spins started along c. All the others leave it out. With Pa to Cm we haven't tested the coupling's effect on the formation energy against measurement, and it can differ much between functionals and between programs.", "The hull is built from a list of measured and predicted phases of these elements, in the same method. Most of those were relaxed by a learned potential and then loosely by DFT, which in a few left the potential's cell as it was.", "In our tests the cohesive energies of 22 transition metals missed by 0.4 eV per atom on average, and a compound carries its elements' errors in proportion.", "In our tests the cohesive energies of Th to Cm missed by up to 1 eV per atom.", "The density takes Pu's mass number as 244.", "The states at the Fermi level are averaged over about 0.1 eV.", "A label such as Rb1 counts that element's sites, in the structure's order.", "The formation energy is relative to bcc Rb, distorted δ-Pu (not its usual form, antiferromagnetic in r²SCAN+rVV10, unlike the real metal), ω-Zr (lower in r²SCAN+rVV10 than its usual form) and trigonal Se.", "Our list of phases has no other structure of this formula, so none was compared.", "A partly filled 5f shell has several states in r²SCAN, and a calculation can end in one that is up to 0.1 eV per atom above the lowest, with another gap and another ranking of the magnetic orders. In our tests, r²SCAN's volumes for metals with moments on plutonium ran from 6% too small to 10% too large.", "The moments on plutonium are the spins alone, without the orbital moment, which opposes the spin and is usually as large or larger. The real moments on plutonium, and their order, may be quite different, and in many such metals they vanish. With five 5f electrons plutonium's real moment is about 1 μB at most, and with six it is zero, so a larger spin here doesn't mean a larger real moment.", "Plutonium has no stable isotope, so this crystal is radioactive.", "DFT can miss strong correlation in the 5f bands of plutonium, so the real states at the Fermi level may be quite different.", "r²SCAN+rVV10 can give a metal moments that are too large, or that the real one lacks, and can choose the wrong order."], "caution": "Some of these results are doubtful; see the notes after them.", "structure": {"cell": {"a": 8.48, "c": 23.595}, "sites": [["Rb", "3a", 0, 0, 0], ["Rb", "9e", 0.5, 0, 0], ["Pu", "9d", 0.5, 0, 0.5], ["Zr", "3b", 0, 0, 0.5], ["Se", "6c", 0, 0, 0.235], ["Se", "18h", 0.1562, 0.8438, 0.565]], "relaxed_in": "r²SCAN+rVV10", "before_relaxation": {"source": "a calculated one from the Alexandria database", "space_group": "R-3m", "cell": {"a": 8.477, "c": 23.944}, "sites": [["Rb", "3a", 0, 0, 0], ["Rb", "9e", 0.5, 0, 0], ["Pu", "9d", 0.5, 0, 0.5], ["Zr", "3b", 0, 0, 0.5], ["Se", "6c", 0, 0, 0.2326], ["Se", "18h", 0.1582, 0.8418, 0.5644]]}}, "values": {"formation_energy_eV_per_atom": -1.75, "energy_above_hull_meV_per_atom": 12, "cohesive_energy_eV_per_atom": 4.38, "band_gap_eV": 0.0, "states_at_fermi_level_per_eV_per_atom": 0.56, "unenhanced_sommerfeld_coefficient_mJ_per_K2_per_mol_of_atoms": 1.32, "density_g_per_cm3": 6.09, "volume_Å3_per_atom": 30.61, "magnetic_order": "ferromagnetic", "kind_of_order_is_decided_in_this_method": false, "net_moment_μB_per_formula_unit": 16.0, "formation_energy_with_spin_orbit_eV_per_atom": -1.73, "band_gap_with_spin_orbit_eV": 0.0, "states_at_fermi_level_with_spin_orbit_per_eV_per_atom": 0.86, "dimensions_of_bonding": 3, "is_polar": false, "nearest_neighbours_Å": {"Zr–Se": 2.76, "Pu–Se": 2.93, "Rb–Se": 3.37}, "neighbours": {"Rb1": "6 Se at 3.54 Å [RbSe₆ octahedron, angles 79 to 101°]", "Rb2": "6 Se (2 at 3.37 and 4 at 3.38 Å) [RbSe₆ octahedron, angles 72 to 108°]", "Pu": "6 Se (2 at 2.93 and 4 at 2.96 Å) [PuSe₆ octahedron, angles 81 to 99°]", "Zr": "6 Se at 2.76 Å [ZrSe₆ octahedron]", "Se1": "3 Pu at 2.93 Å and 3 Rb at 3.37 Å", "Se2": "1 Zr at 2.76 Å, 2 Pu at 2.96 Å and 3 Rb (2 at 3.38 and 1 at 3.54 Å)"}, "lowest_mixture_of_other_formulas": [{"formula": "RbPuSe2", "space_group": "R-3m", "share_of_atoms": 0.75, "formation_energy_eV_per_atom": -1.82, "structure_is_by_analogy": true}, {"formula": "Rb2ZrSe3", "space_group": "Cmcm", "share_of_atoms": 0.188, "formation_energy_eV_per_atom": -1.586, "structure_is_by_analogy": true}, {"formula": "ZrSe", "space_group": "P-6m2", "share_of_atoms": 0.062, "formation_energy_eV_per_atom": -1.592, "structure_is_from": "the Materials Project"}], "energy_above_that_mixture_meV_per_atom": 12}, "notes_on_the_results": {"notes": ["Through its 6 Se, Pu shares edges with 4 Pu and 2 Zr. Through its 6 Se, Zr shares edges with 6 Pu. That count leaves out Rb.", "The magnetic order is undecided, since the lowest states are too close to rank with confidence.", "Spin–orbit coupling's change in the states at the Fermi level is so large that it may come from a sharp peak in the density of states, and is then unreliable."]}, "run_times": {"relaxation_and_ground_state": ["The learned potential PET-OMat, first guess at the structure, which DFT may not use (16 atoms): 7 s on 4 vCPUs (Intel Xeon).", "r²SCAN+rVV10 single point (16 atoms, 25 k-points, spin-polarised): 4.2 min on 4 vCPUs (Intel Xeon).", "r²SCAN+rVV10 single point, 10 runs (spin-polarised): from 33 s (16 atoms, 256 k-points, light settings) to 13 min (32 atoms, 256 k-points) on 16 vCPUs, summing to 41 min.", "r²SCAN+rVV10 single point (64 atoms, 64 k-points, spin-polarised, light settings): 13 min on 32 vCPUs (Intel Xeon).", "r²SCAN+rVV10 relaxation (16 atoms, 108 k-points, spin-polarised, 5 steps): 4.7 min on 16 vCPUs (Intel Xeon).", "r²SCAN+rVV10 single point with band energies, 2 runs (16 atoms, 8×8×8 k-mesh, spin-polarised): 1.9 min (bands at 3 k-points) and 5.1 min (bands at 65 k-points) on 16 vCPUs.", "r²SCAN+rVV10 single point with density of states (16 atoms, 50 k-points, 400-point k-mesh for the density of states, spin-polarised): 2.0 min on 16 vCPUs (Intel Xeon).", "r²SCAN+rVV10+SOC single point with density of states (16 atoms, 50 k-points, 400-point k-mesh for the density of states): 16 min on 16 vCPUs (Intel Xeon).", "Together these used 26 vCPU-hours."]}}